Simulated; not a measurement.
{"formula": "Nb2AlC", "space_group": "P6_3/mmc", "property": "surface energy and work function", "of": {"face": "(0 0 0 1)", "terminations": ["Al, with Nb at 2.24 Å beneath it as cut", "Nb, with C at 1.25 Å beneath it as cut"]}, "method": {"name": "r²SCAN on a slab", "program": "dft", "known_error": "In our r²SCAN tests, work functions were 0.2 eV too low on average and up to 0.7 (37 faces of 16 crystals), and five elements' mean surface energies within 21% of measurement; compounds' are untested."}, "notes": ["The surface stress is rough: in our test on one face of a metal, it went from 0.8 to 1.9 N/m with the mesh and the thickness.", "The cut breaks 36.0 Nb–Al (2.87 Å) bonds per nm², for the two new faces together.", "The slab's two sides differ, so its energy and stress are their means, and any pair of numbers is in the order of the terminations.", "The slab is bare and stoichiometric. A learned potential (PET-OMat) chose its cut and starting positions, from which r²SCAN relaxed it, with its middle held. A reconstruction may have been missed, and no other thickness was tried."], "values": {"mean_surface_energy_J_per_m2": 2.47, "work_function_eV": [4.16, 4.73], "mean_tensile_surface_stress_averaged_over_directions_N_per_m": 1.3, "outer_atoms_move_out_from_slab_middle_A": [{"Al": -0.03}, {"Nb": -0.04}]}, "structure": {"cell": {"a": 3.104, "c": 13.956}, "sites": [["Nb", "4f", "1/3", "2/3", 0.5894], ["Al", "2c", "1/3", "2/3", 0.25], ["C", "2a", 0, 0, 0]], "relaxed_in": "r²SCAN", "starting_structure": "a calculated one from the Materials Project", "slab": {"atoms": 8, "thickness_A": 14.0, "surface_cell": {"a": 3.1, "b": 3.1, "gamma": 120.0}}}, "ground_state": {"method": "r²SCAN", "program": "dft", "energy_above_hull_meV_per_atom": 1, "magnetic_order": "none"}, "run_times": {"this_property": ["The learned potential PET-OMat, first guess at the structure, which DFT may not use (8 atoms): 9 s on 4 vCPUs (AMD EPYC).", "The learned potential PET-OMat, screening and relaxations of candidate slabs, 3 runs (at most 112 atoms): from 49 s (1 face) to 3.7 min (13 faces) on 16 vCPUs, summing to 5.8 min.", "r²SCAN relaxation in a fixed cell (8 atoms, 144 k-points, cell with vacuum, 4 steps): 19 s on 4 vCPUs (AMD EPYC).", "r²SCAN relaxation in a fixed cell, 4 runs (cell with vacuum): from 2.6 min (32 atoms, 36 k-points, 6 steps) to 5.3 min (32 atoms, 36 k-points, 5 steps) on 16 vCPUs, summing to 16 min.", "r²SCAN single point, 4 runs (8 atoms): from 7 s (1,620 k-points) to 69 s (1,800 k-points) on 4 vCPUs (AMD EPYC), summing to 2.2 min.", "r²SCAN single point, 6 runs: from 20 s (16 atoms, 900 k-points) to 2.9 min (32 atoms, 72 k-points, cell with vacuum) on 16 vCPUs, summing to 8.3 min.", "Together these used 8.3 vCPU-hours.", "These runs were for 5 cuts of its faces together."]}}